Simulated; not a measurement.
{"formula": "Rh3Ir", "space_group": "Cmmm", "property": "plasma frequency and Fermi velocity", "method": {"name": "r²SCAN", "program": "The DFT code and BoltzTraP2 26.3.1", "known_error": "In our tests on 28 metals, its plasma frequencies missed the measured ones by 13% in the median and were mostly too high, most of all in the magnets Fe and FeSn, at 1.7 and 2.6 times the measured."}, "notes": ["BoltzTraP2 interpolated the bands from 1458 irreducible k-points. The sums over the Fermi surface are at 300 K, without spin–orbit coupling. The plasma frequency is Drude's, unscreened. All electrons are taken to have one mean free path λ, which isn't calculated. Correlations that make electrons heavier are left out."], "values": {"plasma_frequency_eV": 9.35, "rms_fermi_velocity_1e5_m_per_s": 6.31, "resistivity_times_mean_free_path_1e-16_ohm_m2": 3.72, "lowest_plasma_frequency_eV": 9.21, "highest_plasma_frequency_eV": 9.61, "resistivity_times_mean_free_path_along_best_axis_1e-16_ohm_m2": 3.51, "resistivity_times_mean_free_path_along_worst_axis_1e-16_ohm_m2": 3.84}, "structure": {"cell": {"a": 5.387, "b": 7.627, "c": 2.693}, "sites": [["Rh", "2a", 0, 0, 0], ["Rh", "4f", 0.25, 0.25, 0.5], ["Ir", "2b", 0.5, 0, 0]], "relaxed_in": "r²SCAN", "starting_structure": "a calculated one from the Alexandria database"}, "ground_state": {"method": "r²SCAN", "program": "dft", "energy_above_hull_meV_per_atom": 6, "magnetic_order": "none"}, "notes_on_the_results": {"notes": ["The plasma frequency is 9.61 eV along c, 9.22 along a and 9.21 along b, with a root mean square of 9.35. On their own k-mesh, these sums have 1.16 states per eV and atom at the Fermi level.", "The resistivity times λ is 3.51 × 10⁻¹⁶ Ω m² along c, 3.84 along a and 3.84 along b, with a harmonic mean of 3.72."]}, "run_times": {"this_property": ["r²SCAN single point with band energies, 4 runs (4 atoms, 768 k-points): from 17 s (bands at 230 k-points) to 28 s (bands at 320 k-points) on 4 vCPUs (Intel Xeon), summing to 92 s.", "r²SCAN single point with band energies (4 atoms, 768 k-points, bands at 1,458 k-points): 13 s on 16 vCPUs (Intel Xeon).", "BoltzTraP2, band interpolation and Boltzmann transport, 3 runs (4 atoms, 13 bands): from 16 s (230 irreducible k-points) to 26 s (1,458 irreducible k-points) on 4 vCPUs (AMD EPYC), summing to 59 s.", "Together these used 14 vCPU-minutes."]}}